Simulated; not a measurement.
{"formula": "Tl2Rh2US6", "space_group": "C2/m", "property": "orbital make-up of the electronic states", "method": {"name": "r²SCAN, with Löwdin's projections of the states", "program": "our DFT code", "known_error": "In our tests on 61 crystals, our DFT code and VASP agreed within 0.05 eV on a centre and 1 point on a share nine times in ten, but another choice of orbitals often changes a share by 10 to 60% of itself, and typically moves a centre by 0.1 eV, or by 0.3 for an early metal's d and 0.7 for a metal's p."}, "notes": ["Our DFT code projects the states on free atoms' orbitals, made orthogonal by Löwdin's method, and our own script averages over energy, so counts and shares are approximate.", "A shell's centre is the mean energy of the middle 80% of its filled states, over all its element's atoms, and its marks are the means around their 10% and 90% points. Its count includes its share of the bonds, so a formally empty shell has one too.", "Energies are from the valence-band top, and states are counted down to −12 eV, or −17 for Tl 6s, Tl 6p, U 6d and S 3p. A shell may have gaps between its marks, so its centre is a mean and needn't be a level. Weight in a distant band can pull a mark far out, and the centre too.", "In reality the 5f states of U are much changed by spin–orbit coupling and by correlation, which are left out, so their figures are only a rough guide.", "The shares of the highest filled and the lowest empty state are means over any states that are degenerate with them. Those within 0.3 eV can differ, since a flatter band nearby can outweigh that state.", "The rest of the states lies in shells that aren't named, such as most elements' outer s, or in no orbital, as between the atoms. Most metals' empty p shells aren't projected on, so their neighbours' counts and shares take in part of that weight.", "The d shell of U is wide enough to take in part of the neighbours' states, so its weight in the filled states can be too high.", "These states are calculated without spin–orbit coupling, which would split Tl 6p, and could mix or swap the make-up of the band edges.", "The remaining notes are on the crystal's structure and ground state.", "A partly filled 5f shell has several states in r²SCAN, and a calculation can end in one that is up to 0.1 eV per atom above the lowest, with another gap and another ranking of the magnetic orders.", "The ground state's moments on uranium are the spins alone, without the orbital moments that spin–orbit coupling brings. The real moments on uranium, and their order, may be quite different, or they may vanish.", "r²SCAN puts the filled 5f levels of uranium too high and the empty ones too low, so the real gap may be much wider than r²SCAN's.", "r²SCAN can choose the wrong magnetic order, or give one to a crystal that really has none."], "structure": {"cell": {"a": 6.13, "b": 10.824, "c": 7.907, "beta": 103.58}, "sites": [["Tl", "4g", 0, 0.1554, 0], ["Rh", "4h", 0, 0.3343, 0.5], ["U", "2c", 0, 0, 0.5], ["S", "4i", 0.315, 0, 0.3171], ["S", "8j", 0.2361, 0.1836, 0.6825]], "relaxed_in": "r²SCAN", "starting_structure": "a calculated one from the Alexandria database"}, "values": {"filled_shells": {"Tl 6s": {"electrons_per_atom": 1.8, "centre_eV": -5.57, "lower_mark_eV": -7.4, "upper_mark_eV": -2.3}, "Tl 6p": {"electrons_per_atom": 0.9, "centre_eV": null, "lower_mark_eV": null, "upper_mark_eV": -1.4}, "Rh 4d": {"electrons_per_atom": 7.8, "centre_eV": -3.19, "lower_mark_eV": -5.4, "upper_mark_eV": -1.2}, "U 6d": {"electrons_per_atom": 2.5, "centre_eV": null, "lower_mark_eV": null, "upper_mark_eV": -1.9}, "U 5f": {"electrons_per_atom": 3.0, "centre_eV": -0.77, "lower_mark_eV": -3.0, "upper_mark_eV": -0.1}, "S 3p": {"electrons_per_atom": 4.4, "centre_eV": -3.64, "lower_mark_eV": -5.8, "upper_mark_eV": -1.4}}, "shares_within_0.3_eV_of_the_valence_band_top_percent": {"U 5f": 80, "S 3p": 8, "Rh 4d": 7, "Tl 6p": 2, "the rest": 2}, "shares_within_0.3_eV_of_the_conduction_band_bottom_percent": {"U 5f": 27, "Rh 4d": 27, "Tl 6p": 19, "S 3p": 17, "U 6d": 2, "Tl 6s": 1, "the rest": 8}, "shares_of_the_highest_filled_state_percent": {"U 5f": 80, "S 3p": 12, "Rh 4d": 4, "Tl 6s": 1, "Tl 6p": 1, "U 6d": 1, "the rest": 1}, "shares_of_the_lowest_empty_state_percent": {"U 5f": 39, "Rh 4d": 28, "Tl 6p": 14, "S 3p": 10, "U 6d": 2, "the rest": 7}}, "ground_state": {"method": "r²SCAN", "program": "our DFT code", "energy_above_hull_meV_per_atom": 30, "magnetic_order": "antiferromagnetic"}, "notes_on_the_results": {"notes": ["Part of Tl 6p lies far down, among the s bands, which pull its lower mark down to −13.4 eV, and can pull its centre too, which comes out at −5.41 eV, so neither is given as a value.", "Part of U 6d lies far down, among the s bands, which pull its lower mark down to −13.6 eV, and can pull its centre too, which comes out at −5.71 eV, so neither is given as a value."]}, "run_times": {"this_property": ["Our DFT code, r²SCAN single point with density of states (22 atoms, 60 k-points, 432-point k-mesh for the density of states, spin-polarised): 5.1 min on 16 vCPUs (Intel Xeon)."]}}